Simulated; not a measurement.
{"formula": "GdFe3(BO3)4", "space_group": "R32", "property": "each d shell's own U and V, and the gap and moments with them", "method": {"name": "linear response for U and V, starting from the crystal as relaxed in r²SCAN+U (U = 2.5 eV on Fe)", "program": "dft", "settings": {"element": "Fe"}, "run_in": "PBEsol+U+V", "as_run": ["The DFT code calculated U and V by linear response in PBEsol, in the ground state's magnetic order and with no atom moved, and repeated that until they were self-consistent."], "by_quantity": ["band gap, spin moment of Gd: PBEsol with its own U and V"], "in_general": "U, the repulsion within a d shell, and V, that with the ligands' p shells, come from their occupations' response to shifted levels, self-consistently in PBEsol, on the ground state's structure and magnetic order. A U belongs to its functional and orbitals, here the 2+ ions'. Gaps missed measured ones by 0.7 eV on average. A 3d oxide's valence top can be falsely O p, as in LiCoO₂. The DFT code calculates the states, their responses and each U and V. Our own scripts take means, gaps and orbitals' shares from its outputs, and the middle of any V that it gives only as a range.", "caveats": ["The f shell of Gd gets no U, so a gap that ends in f states comes out too narrow.", "U and V are calculated, but the orbitals on which they act were chosen here partly for giving gaps nearer to some measured ones, perhaps including this crystal's."]}, "notes": ["The DFT code calculated U and V by linear response in PBEsol, in the ground state's magnetic order and with no atom moved, and repeated that until they were self-consistent."], "structure": {"cell": {"a": 9.578, "c": 7.6}, "sites": [["Gd", "3a", 0, 0, 0], ["Fe", "9d", 0.5488, 0, 0], ["B", "3b", 0, 0, 0.5], ["B", "9e", 0.4489, 0, 0.5], ["O", "9e", 0.5923, 0, 0.5], ["O", "9e", 0.8562, 0, 0.5], ["O", "18f", 0.0237, 0.2112, 0.1826]], "relaxed_in": "r²SCAN+U (U = 2.5 eV on Fe)", "starting_structure": "a measured one from the Crystallography Open Database"}, "values": {"mean_U_by_linear_response_in_eV": 6.27, "mean_V_to_the_ligands_by_linear_response_in_eV": 1.12, "band_gap_by_PBEsol+U+V_in_eV": 2.49, "largest_moment_of_an_atom_by_PBEsol+U+V_in_μB": 6.84, "d_share_of_the_valence-band_top_by_PBEsol+U+V_in_%": 8}, "notes_on_the_results": {"notes": ["U: Fe 6.27 eV. V: Fe–O 1.15 eV at 1.98 Å and 1.09 eV at 2.05 Å, with 1.11 eV at lengths between.", "The f shell of Gd gets no U, so a gap that ends in f states comes out too narrow. With U and V, Gd has 6.84 μB.", "Raising the d levels of one Fe atom drives electrons out of its shell at 0.173 per eV with the potential held, and at 0.0882 once the other electrons have responded. U is roughly the difference of those two rates' reciprocals.", "Occupations of the natural d orbitals, out of 1: Fe, 5.69 electrons, majority 1.00 × 5 and minority 0.25 × 2, 0.08 × 2, 0.06.", "Band gap: U and V give 2.49 eV, the same U alone gives 2.53 eV, and plain PBEsol gives 0.95 eV.", "Moments within atomic spheres, with U and V, with the same U alone and with neither, in turn: Fe 3.97, 4.02 and 3.75 μB.", "Within 0.3 eV of the k-mesh's band edges, the valence band is 88% O p and 8% Fe d, and the conduction band almost wholly of other orbitals than Fe d and O p. Here d is counted on the 2+ ions' orbitals, and the other orbitals are all the rest, such as s bands and the other cations' empty shells. So large a U sinks the filled d levels too far: the top came out mostly O p even in oxides whose real top is a 3d shell's, such as LiCoO₂, so this can't show whether the real top is d or p."]}, "run_times": {"this_calculation": ["PBEsol+U+V self-consistent Hubbard parameters by DFPT with ground states and bands (40 atoms, 4 k-points, 4-point q-mesh, spin-polarised): 12 min on 60 vCPUs (AMD EPYC)."]}}